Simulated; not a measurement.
{"material": "amorphous SiO₂/largely crystalline HfO₂ with an oxide layer of 50% Tb and 50% W", "family": "dipole layers between amorphous silica and largely crystalline hafnia", "design": {"dopant": "W", "codopant": "Tb", "share": 50}, "added_cations_1e14_per_cm2": {"Tb": 3.63, "W": 3.63}, "method": "Learned potentials made this structure. NEP89 quenched the two films, and PET-MAD relaxed them, and then, with every mass set to 25 u, melted the middle of the stack at 5000 K, held it at 3200 K for 4.5 ps, cooled it to 1400 K in 9 ps and then to 100 K, and relaxed it. r²SCAN in our DFT code at 500 eV (PAW, Γ point, dipole correction) then relaxed it for up to 12 steps, towards 0.12 eV/Å. Atoms tagged 0 stayed where the potentials put them, and those tagged 2 moved as one body. The undoped stacks' and crystalline oxides' values were calculated beforehand in our DFT code, with the same PAW files. A threshold shift is the vacuum step of a blank, which is the same stack with a layer of HfO₂, less this stack's. The learned potential is poor for open 4f shells, so it melted Y in place of Tb, and only the DFT relaxation tells the two apart. There Tb is trivalent, with its 4f electrons held in the core, so their levels are left out of the gap.", "check_against_measurements": "This method missed its check: for six elements, differences between mean shifts were 0.32 V off, where 0.25 was allowed and predicting no change gives 0.44. That supports a large change's direction, and not its size. The other quantities are unchecked. No measured shift was compared for Tb. No measured shift was compared for W.", "limits": "There is no silicon channel, gate metal or fixed charge, and the layer was put at the interface by hand. The potentials have no explicit long-range electrostatics. PET-MAD's energies favour large dipoles more than r²SCAN's do, so it probably exaggerates differences between layers. The slab's free faces can set its gap. The melt's height is fixed by an assumed volume for each oxide, which the added thickness mostly repeats.", "note": "This is one small glass. Its step scatters from glass to glass by 0.6 to 1.2 V, depending on the layer, so only the mean of many is a prediction. A state's shares are as our DFT code divides it among the atoms, and another division would give other shares.", "caution": "Some of these results are doubtful; see the notes after them.", "zero_of_the_shifts": "The blank only adds HfO₂ to HfO₂, which should shift nothing, yet its vacuum step lies 0.26 ± 0.05 V from that of the stack with no layer, for an unknown cause. So the zero of these shifts is unsure by about that much, and those from the blank were mostly more negative than the measured ones. This layer's mean shift is negative from the blank and positive from the stack with no layer, so the calculation doesn't show which way it moves a threshold.", "threshold_shift_of_all_cells_V": {"mean": -0.208, "standard_error": 0.063, "cells": 125, "mean_from_the_stack_with_no_layer": 0.048}, "r2SCAN": {"vacuum_step_hafnia_less_silica_eV": -0.699, "slab_gap_eV": 3.105, "highest_filled_state_shares": {"Si": 0.0, "O": 0.96, "Hf": 0.04, "W": 0.0, "Tb": 0.0}, "lowest_empty_state_shares": {"Si": 0.01, "O": 0.38, "Hf": 0.03, "W": 0.56, "Tb": 0.02}, "threshold_shift_V": -1.134, "largest_force_left_eV_per_angstrom": 0.079, "dopants": {"Tb": {"effective_coordination_number": 6.51, "oxygen_bond_angstrom": 2.324, "share_of_its_oxygens_on_Si": 0.14, "share_of_its_oxygens_on_Hf": 0.73}, "W": {"effective_coordination_number": 4.65, "oxygen_bond_angstrom": 1.841, "share_of_its_oxygens_on_Si": 0.35, "share_of_its_oxygens_on_Hf": 0.45}}, "Si_O_Si_bridges": 43, "oxygens_on_one_Si": 10, "O_O_bonds": 0}, "structure_from_the_learned_potentials": {"cell_angstrom": [10.5, 10.5, 30.0], "elements": "Si O O O O Si O Si O O O O O O O O Si O O O O Si Si O Si Si Si Si O O O O O O O O O Si O O O Si Si O O O Si O Si Si Si Si O O Si O O O O O O O Si Si O O Si Si O Si O O Hf O O O Hf O O Hf O Hf Hf Hf O O O Hf Hf Hf O O O O O O O O O O O Hf O Hf Hf O O O Hf Hf O Hf O Hf O O O O O Hf Hf O O O O O Hf O O O O Hf Hf O Hf O O O O O O O Hf Hf O W O W Tb O O O O O O O O Tb Tb O O O Tb O W O O W O O", "tags": "11111001100110100000000001110111011111111100100110011011011010110000000121211111112121121212121212212222112111111121222221222111221221112222122211111111111111111111111111", "positions_angstrom": [[2.697, 0.109, 11.098], [6.14, 3.109, 10.901], [6.984, 2.626, 13.412], [0.378, 7.401, 11.202], [4.02, 0.17, 10.211], [8.188, 0.898, 6.781], [1.486, 5.811, 5.132], [4.263, 0.826, 13.199], [1.231, 5.061, 12.217], [5.612, 6.841, 7.129], [10.018, 4.666, 8.392], [8.5, 3.676, 10.108], [9.289, 4.912, 13.045], [2.063, 1.444, 7.752], [8.885, 9.021, 10.356], [3.98, 1.221, 5.804], [5.26, 0.381, 6.374], [0.76, 6.857, 7.448], [5.217, 0.581, 7.975], [10.128, 4.132, 5.885], [8.543, 2.496, 7.108], [6.962, 6.324, 7.927], [1.515, 7.2, 6.041], [6.756, 0.891, 5.969], [4.861, 9.972, 9.083], [1.52, 6.241, 11.175], [9.37, 2.352, 10.579], [6.738, 1.96, 11.921], [9.312, 0.175, 5.807], [6.202, 3.58, 15.753], [7.096, 5.354, 11.731], [3.05, 6.722, 11.475], [3.102, 7.544, 6.255], [10.157, 9.398, 12.778], [2.965, 1.215, 12.26], [0.548, 0.07, 15.066], [6.282, 9.445, 9.711], [0.15, 4.048, 12.865], [1.482, 0.1, 10.074], [10.221, 1.637, 9.349], [6.563, 5.366, 9.225], [6.11, 2.305, 14.756], [1.259, 4.335, 5.846], [4.125, 8.691, 8.39], [1.606, 5.654, 9.691], [7.865, 5.227, 7.062], [2.407, 1.551, 6.122], [8.556, 7.408, 12.45], [8.081, 5.932, 12.845], [0.943, 5.465, 8.269], [9.067, 4.085, 7.14], [7.779, 9.161, 9.14], [5.63, 0.808, 12.262], [0.387, 9.993, 7.671], [9.619, 8.338, 11.649], [8.802, 9.688, 21.126], [1.448, 0.438, 5.426], [8.157, 1.438, 11.276], [6.648, 0.984, 15.515], [7.754, 7.709, 8.36], [10.366, 2.833, 11.794], [8.077, 10.421, 8.126], [7.064, 4.389, 10.429], [9.978, 9.473, 14.411], [0.643, 8.482, 5.489], [5.111, 9.277, 6.05], [0.287, 9.986, 6.048], [4.492, 8.036, 6.933], [2.027, 2.975, 5.388], [0.948, 0.635, 8.672], [1.867, 4.512, 7.349], [0.653, 3.657, 14.346], [8.471, 9.684, 23.329], [6.197, 1.164, 19.164], [4.59, 9.677, 24.816], [3.471, 2.684, 21.145], [10.033, 0.895, 20.696], [7.892, 8.804, 17.004], [0.612, 5.553, 17.265], [10.176, 7.929, 20.7], [5.614, 9.734, 17.265], [4.885, 7.858, 20.763], [0.636, 0.923, 24.426], [2.351, 2.567, 19.29], [7.356, 0.935, 23.046], [8.803, 7.742, 19.255], [7.968, 6.124, 17.338], [5.888, 0.93, 24.44], [4.933, 7.782, 17.291], [3.228, 6.168, 23.335], [3.448, 9.62, 21.182], [1.781, 9.67, 24.854], [8.737, 6.161, 21.232], [4.59, 6.172, 24.817], [3.516, 6.195, 21.113], [1.782, 6.168, 24.854], [1.596, 2.654, 17.334], [7.035, 6.184, 24.868], [1.785, 2.669, 24.853], [6.129, 7.582, 18.961], [4.64, 4.428, 22.852], [0.638, 7.921, 24.431], [4.636, 0.925, 22.854], [0.637, 4.42, 24.43], [0.236, 3.827, 16.271], [8.761, 2.656, 21.266], [4.593, 2.68, 24.809], [5.995, 2.72, 21.139], [7.387, 2.704, 19.69], [7.463, 6.052, 19.546], [0.7, 6.058, 20.441], [4.911, 0.917, 20.73], [0.746, 2.842, 20.476], [10.059, 4.461, 20.796], [9.883, 0.935, 22.842], [2.198, 10.25, 17.091], [9.888, 7.929, 22.847], [4.64, 7.92, 22.857], [9.84, 9.684, 24.8], [5.887, 4.43, 24.442], [8.473, 6.184, 23.335], [0.933, 8.109, 18.892], [7.358, 7.932, 23.049], [7.036, 2.681, 24.862], [7.033, 9.682, 24.859], [6.047, 6.139, 21.021], [4.749, 4.451, 20.703], [5.954, 9.616, 20.802], [2.109, 0.92, 23.038], [9.842, 6.178, 24.808], [8.72, 1.116, 19.239], [8.471, 2.685, 23.331], [3.226, 9.671, 23.337], [3.463, 0.884, 19.269], [2.272, 9.67, 19.458], [0.807, 9.683, 20.888], [9.885, 4.432, 22.846], [2.114, 7.919, 23.045], [7.358, 4.437, 23.051], [2.11, 4.42, 23.04], [6.219, 4.382, 19.177], [9.844, 2.68, 24.802], [5.889, 7.928, 24.444], [3.226, 2.672, 23.332], [9.845, 1.971, 16.551], [7.162, 5.2, 15.952], [5.602, 5.999, 16.568], [3.793, 8.004, 12.607], [2.297, 8.893, 15.359], [3.271, 7.283, 14.121], [8.76, 4.297, 15.875], [5.471, 7.926, 12.311], [3.317, 4.332, 19.114], [7.314, 6.024, 14.324], [5.841, 8.331, 15.195], [3.941, 9.853, 13.844], [2.545, 9.189, 11.826], [2.231, 6.271, 18.782], [9.854, 7.502, 17.282], [9.98, 9.861, 17.441], [0.067, 8.141, 15.178], [4.565, 1.963, 14.326], [7.43, 9.746, 19.187], [3.675, 8.104, 19.092], [0.536, 0.689, 17.053], [8.769, 4.363, 19.284], [8.395, 9.723, 14.669], [6.844, 9.628, 15.817], [0.896, 0.82, 18.989], [3.054, 7.466, 16.789]]}, "structure_after_r2SCAN": {"cell_angstrom": [10.5, 10.5, 30.0], "elements": "Si O O O O Si O Si O O O O O O O O Si O O O O Si Si O Si Si Si Si O O O O O O O O O Si O O O Si Si O O O Si O Si Si Si Si O O Si O O O O O O O Si Si O O Si Si O Si O O Hf O O O Hf O O Hf O Hf Hf Hf O O O Hf Hf Hf O O O O O O O O O O O Hf O Hf Hf O O O Hf Hf O Hf O Hf O O O O O Hf Hf O O O O O Hf O O O O Hf Hf O Hf O O O O O O O Hf Hf O W O W Tb O O O O O O O O Tb Tb O O O Tb O W O O W O O", "tags": "11111001100110100000000001110111011111111100100110011011011010110000000121211111112121121212121212212222112111111121222221222111221221112222122211111111111111111111111111", "positions_angstrom": [[2.671, 0.071, 11.115], [6.163, 3.103, 10.858], [7.049, 2.6, 13.353], [0.436, 7.389, 11.11], [3.988, 0.118, 10.212], [8.188, 0.898, 6.781], [1.486, 5.811, 5.132], [4.341, 0.803, 13.122], [1.339, 5.083, 12.184], [5.612, 6.841, 7.129], [10.018, 4.666, 8.392], [8.51, 3.676, 10.054], [9.387, 4.902, 12.951], [2.063, 1.444, 7.752], [8.92, 9.016, 10.302], [3.98, 1.221, 5.804], [5.26, 0.381, 6.374], [0.76, 6.857, 7.448], [5.217, 0.581, 7.975], [10.128, 4.132, 5.885], [8.543, 2.496, 7.108], [6.962, 6.324, 7.927], [1.515, 7.2, 6.041], [6.756, 0.891, 5.969], [4.861, 9.972, 9.083], [1.601, 6.254, 11.124], [9.398, 2.368, 10.521], [6.788, 1.958, 11.86], [9.312, 0.175, 5.807], [6.283, 3.485, 15.72], [7.151, 5.341, 11.696], [3.13, 6.763, 11.352], [3.102, 7.544, 6.255], [10.241, 9.414, 12.645], [2.996, 1.186, 12.256], [0.659, 0.039, 14.925], [6.287, 9.453, 9.697], [0.246, 4.044, 12.771], [1.46, 0.102, 10.084], [10.229, 1.65, 9.286], [6.557, 5.367, 9.211], [6.195, 2.233, 14.698], [1.259, 4.335, 5.846], [4.125, 8.691, 8.39], [1.651, 5.616, 9.663], [7.865, 5.227, 7.062], [2.407, 1.551, 6.122], [8.643, 7.39, 12.392], [8.168, 5.912, 12.784], [0.943, 5.465, 8.269], [9.067, 4.085, 7.14], [7.78, 9.16, 9.131], [5.684, 0.8, 12.164], [0.387, 9.993, 7.671], [9.683, 8.323, 11.568], [8.949, 9.544, 20.959], [1.448, 0.438, 5.426], [8.207, 1.44, 11.216], [6.742, 0.894, 15.403], [7.754, 7.709, 8.36], [10.443, 2.853, 11.684], [8.077, 10.421, 8.126], [7.077, 4.385, 10.397], [10.093, 9.448, 14.276], [0.643, 8.482, 5.489], [5.111, 9.277, 6.05], [0.287, 9.986, 6.048], [4.492, 8.036, 6.933], [2.027, 2.975, 5.388], [0.948, 0.635, 8.672], [1.867, 4.512, 7.349], [0.749, 3.582, 14.227], [8.611, 9.532, 23.171], [6.342, 1.026, 19.025], [4.731, 9.525, 24.657], [3.612, 2.526, 20.987], [10.177, 0.759, 20.547], [8.01, 8.654, 16.842], [0.726, 5.425, 17.11], [10.323, 7.787, 20.549], [5.747, 9.636, 17.137], [5.027, 7.715, 20.612], [0.777, 0.771, 24.268], [2.493, 2.418, 19.157], [7.496, 0.783, 22.888], [8.951, 7.6, 19.104], [8.082, 6.008, 17.225], [6.028, 0.778, 24.282], [5.052, 7.706, 17.165], [3.368, 6.016, 23.177], [3.588, 9.472, 21.026], [1.922, 9.518, 24.696], [8.881, 6.013, 21.072], [4.731, 6.02, 24.659], [3.653, 6.05, 20.934], [1.923, 6.016, 24.696], [1.667, 2.51, 17.204], [7.176, 6.032, 24.71], [1.926, 2.517, 24.695], [6.265, 7.453, 18.816], [4.781, 4.276, 22.694], [0.779, 7.769, 24.272], [4.777, 0.773, 22.696], [0.778, 4.269, 24.271], [0.306, 3.71, 16.139], [8.903, 2.519, 21.106], [4.734, 2.528, 24.651], [6.139, 2.587, 20.984], [7.528, 2.566, 19.538], [7.604, 5.916, 19.396], [0.84, 5.913, 20.272], [5.056, 0.776, 20.575], [0.893, 2.711, 20.334], [10.196, 4.32, 20.643], [10.024, 0.783, 22.684], [2.317, 10.186, 16.91], [10.028, 7.777, 22.689], [4.781, 7.768, 22.699], [9.981, 9.532, 24.642], [6.028, 4.278, 24.284], [8.614, 6.032, 23.177], [1.071, 7.982, 18.741], [7.499, 7.78, 22.891], [7.177, 2.53, 24.704], [7.174, 9.53, 24.701], [6.19, 5.993, 20.869], [4.893, 4.307, 20.542], [6.094, 9.471, 20.652], [2.25, 0.768, 22.88], [9.982, 6.026, 24.65], [8.882, 0.992, 19.087], [8.612, 2.533, 23.173], [3.367, 9.519, 23.178], [3.607, 0.737, 19.114], [2.405, 9.533, 19.321], [0.955, 9.538, 20.757], [10.026, 4.28, 22.688], [2.254, 7.767, 22.887], [7.498, 4.285, 22.893], [2.25, 4.268, 22.882], [6.365, 4.246, 19.016], [9.984, 2.528, 24.644], [6.03, 7.776, 24.286], [3.366, 2.52, 23.173], [9.914, 1.854, 16.416], [7.249, 5.103, 15.86], [5.695, 5.918, 16.448], [3.93, 8.006, 12.498], [2.406, 8.814, 15.197], [3.516, 7.198, 13.995], [8.85, 4.197, 15.733], [5.584, 7.915, 12.086], [3.467, 4.165, 18.957], [7.416, 5.976, 14.257], [5.972, 8.251, 15.025], [4.092, 9.797, 13.72], [2.534, 9.156, 11.852], [2.376, 6.123, 18.629], [9.998, 7.394, 17.124], [10.104, 9.766, 17.325], [0.191, 8.094, 14.999], [4.643, 1.914, 14.268], [7.585, 9.603, 19.038], [3.814, 7.972, 18.939], [0.651, 0.606, 16.922], [8.924, 4.219, 19.117], [8.512, 9.674, 14.542], [6.97, 9.531, 15.681], [1.047, 0.683, 18.869], [3.171, 7.414, 16.635]]}, "notes_on_the_results": {"known_limit": "Where our DFT code holds a lanthanide's 4f shell in the core, it uses pslibrary's PAW files with an added f projector. That projector was set by agreement with VASP, so a repeat in VASP isn't wholly independent. "}, "run_times": ["melt and quench of 2 cells with the learned potential PET-MAD, 64 runs (170 atoms): 2,822 to 5,839 s each on 4 vCPUs (AMD EPYC, Intel Xeon).", "r²SCAN relaxation in our DFT code, 128 runs (170 atoms): 163 to 1,241 s each on 16 vCPUs (AMD EPYC, Intel Xeon).", "HSE06 single point in our DFT code, 3 runs (170 atoms): 606 to 1,069 s each on 16 vCPUs (AMD EPYC, Intel Xeon)."]}